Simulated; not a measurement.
{"formula": "SrYNiSe3", "space_group": "C2/m", "property": "orbital make-up of the electronic states", "method": {"name": "r²SCAN, with Löwdin's projections of the states", "program": "our DFT code", "known_error": "In our tests on 61 crystals, our DFT code and VASP agreed within 0.05 eV on a centre and 1 point on a share nine times in ten, but another choice of orbitals often changes a share by 10 to 60% of itself, and typically moves a centre by 0.1 eV, or by 0.3 for an early metal's d and 0.7 for a metal's p."}, "notes": ["Our DFT code projects the states on free atoms' orbitals, made orthogonal by Löwdin's method, and our own script averages over energy, so counts and shares are approximate.", "A shell's centre is the mean energy of the middle 80% of its filled states, over all its element's atoms, and its marks are the means around their 10% and 90% points. Its count includes its share of the bonds, so a formally empty shell has one too.", "Energies are from the Fermi level, and states are counted down to −12 eV, or −17 for Y 4d and Se 4p. A shell may have gaps between its marks, so its centre is a mean and needn't be a level. Weight in a distant band can pull a mark far out, and the centre too.", "Densities of states are of both spins, and are converged to about 5%, except beside narrow peaks and in dips. Those at the Fermi level are averaged over about 0.1 eV, so beside a steep edge they take in its tail.", "The rest of the states lies in shells that aren't named, such as most elements' outer s, or in no orbital, as between the atoms. Most metals' empty p shells aren't projected on, so their neighbours' counts and shares take in part of that weight.", "The empty d shell of Sr is projected on for the shares, and not for the counts.", "The d shells of Sr and Y are wide enough to take in part of the neighbours' states, so their weight in the filled states and at the Fermi level can be too high.", "These states are calculated without spin–orbit coupling, which would split Se 4p.", "The remaining notes are on the crystal's structure and ground state.", "Without a U, r²SCAN can turn an insulating sulfide or selenide with moments into a metal, as r²SCAN did GaV₄S₈ in our tests, though most such metals had no gap in HSE06 either.", "r²SCAN can give a metal moments that are too large, or that the real one lacks, and can choose the wrong order."], "caution": "The crystal's structure or ground state is in some doubt; see the notes after the results.", "structure": {"cell": {"a": 13.58, "b": 4.07, "c": 10.569, "beta": 93.14}, "sites": [["Sr", "4i", 0.249, 0, 0.265], ["Y", "2a", 0, 0, 0], ["Y", "2c", 0, 0, 0.5], ["Ni", "4i", 0.4776, 0, 0.7538], ["Se", "4i", 0.0786, 0, 0.7534], ["Se", "4i", 0.3629, 0, 0.9208], ["Se", "4i", 0.3639, 0, 0.5656]], "relaxed_in": "r²SCAN", "starting_structure": "a calculated one from the Alexandria database"}, "values": {"filled_shells": {"Y 4d": {"electrons_per_atom": 2.0, "centre_eV": null, "lower_mark_eV": null, "upper_mark_eV": -1.2}, "Ni 3d": {"electrons_per_atom": 8.8, "centre_eV": -1.9, "lower_mark_eV": -3.9, "upper_mark_eV": -0.6}, "Se 4p": {"electrons_per_atom": 4.9, "centre_eV": -3.56, "lower_mark_eV": -5.0, "upper_mark_eV": -1.7}}, "states_at_the_fermi_level_per_eV_per_atom": 0.23, "mean_states_per_eV_per_atom_in_ranges_from_the_fermi_level": {"−1.5 to 0 eV": 0.63, "−0.3 to 0 eV": 0.24, "0 to 0.3 eV": 0.42, "0 to 1.5 eV": 0.15}, "shares_at_the_fermi_level_percent": {"Ni 3d": 71, "Se 4p": 16, "Y 4d": 7, "Sr 4d": 2, "the rest": 3}, "states_at_the_fermi_level_per_eV_per_atom_of_its_element": {"Sr 4d": 0.023, "Y 4d": 0.1, "Ni 3d": 0.98, "Se 4p": 0.073}}, "ground_state": {"method": "r²SCAN", "program": "our DFT code", "energy_above_hull_meV_per_atom": 71, "magnetic_order": "antiferromagnetic", "kind_of_order_is_decided_in_this_method": false}, "notes_on_the_results": {"notes": ["Part of Y 4d lies far down, among the s bands, which pull its lower mark down to −11.7 eV, and can pull its centre too, which comes out at −4.09 eV, so neither is given as a value.", "Within 1.5 eV of the Fermi level the density of states, per eV and atom and averaged over about 0.1 eV, is highest (1.40) at −1.45 eV. It stays above half of that from −2.03 to −1.18 eV, which reaches beyond those 1.5 eV. Unaveraged, it is under 0.002, as in a gap or a very light band, from about +0.42 to +0.82 eV.", "The remaining notes are on the crystal's structure and ground state.", "The crystal's relaxation began in space group Cmcm with 12 atoms in the primitive cell, and didn't keep that symmetry.", "The magnetic order is undecided, since the lowest states are too close to rank with confidence."]}, "run_times": {"this_property": ["Our DFT code, r²SCAN single point with density of states, 2 runs (24 atoms, 243 k-points, 1,156-point k-mesh for the density of states, spin-polarised): 4.8 to 14 min each on 16 vCPUs.", "Of these, the runs added for the analysis of the shells (methods run: r²SCAN) used 76 vCPU-minutes.", "Of these, the runs added for the analysis of the Fermi level (methods run: r²SCAN) used 3.6 vCPU-hours.", "A calculation may also rest on runs that weren't added for it."]}}